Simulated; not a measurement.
{"material": "monolayer SnSe on Ni(111)", "family": "contacts to monolayer semiconductors", "design": {"channel": "SnSe", "contact": "Ni", "face": null}, "system": "monolayer SnSe on Ni(111)", "channel": "SnSe", "contact": "Ni", "contact_structure": "fcc", "contact_face": "(111)", "method": "One unstrained sheet on a slab of the contact, relaxed in r²SCAN+rVV10 by our DFT code, with 0.1 eV of Gaussian smearing, from a structure that the learned potential PET-MAD had chosen and relaxed. The free sheet's HSE06 band edges, with spin–orbit shifts from r²SCAN in VASP, are placed by the electrostatic potential at the sheet's innermost atoms. The values are the cells' weighted mean.", "check_against_measurements": {"summary": "Against published spectra of 18 monolayers on clean conductors (such as those of Bruix et al.), hole barriers were 0.20 eV off (root mean square, and 0.64 at worst), and the change from one channel to another 0.13 eV off, while three monolayer transistors' electron barriers (Xing et al. and Liu et al.) were 0.16 to 0.63 eV under the calculated ones. The change from one contact to another is much less sure: in those spectra it was 0.23 eV off, no better than predicting no change (0.20), and in devices, mostly of thicker flakes that were calculated as one sheet, it was 0.34 eV off against 0.42, a gain that rests on one laboratory's series, with only 5 of 14 large calculated changes measured at half their size or more. One more measured contact gave no result, as its relaxation didn't settle. A later comparison, with one spectrum each of MoSSe, WSSe, PtTe₂, phosphorene, arsenene and PbI₂ (such as that of Sakano et al.), was worse: their hole barriers were 0.38 eV off (0.73 for phosphorene), and a change of channel 0.41 eV, against 0.73 for predicting none. Beyond those, only the dichalcogenides of Mo and W, PtSe₂, InSe and GaSe were compared. The other properties, the metallic compounds and most of the other contacts weren't.", "properties": {"electron barrier": {"bar": "missed, with an error of 0.23 eV in a change of contact in spectra, against 0.20 for predicting no change, though it met the bar in devices and, over all the spectra, for a change of channel", "least_change_taken_as_resolved": "0.45 eV"}, "hole barrier": {"bar": "missed, with an error of 0.23 eV in a change of contact in spectra, against 0.20 for predicting no change, though it met the bar in devices and, over all the spectra, for a change of channel", "least_change_taken_as_resolved": "0.45 eV"}}, "failed": {"a barrier's change between two contacts, against spectra": "an error in a change of 0.23 eV, against a bar of 0.40 and 0.20 for predicting no change, though it beat that against devices"}}, "limits": "This is an ideal, clean and static contact to an undoped sheet, unlike a metal that is evaporated straight onto one. The free sheet's edges are moved rigidly, which leaves out the contact's screening of the gap and the mixing of their states. Barriers read from transistors can be far lower. Only pure Fe, Co and Ni have spin, and no charge density wave is looked for, though a contact's free top layer can relax into one. The sheet can shift one thin slab's work function by up to about 0.3 eV.", "caution": "Some of these results are doubtful; see the notes after them.", "definitions": "The electron barrier is the sheet's conduction edge less the Fermi level, and the hole barrier the Fermi level less its valence edge. The spacing is between the two facing planes of atoms. The work of separation parts the two without letting either relax.", "free_sheet": {"structure": "puckered", "lattice_A": [4.163, 4.5], "ionisation_energy_eV": 4.752, "electron_affinity_eV": 3.206}, "values": {"electron_barrier_eV": 0.528, "hole_barrier_eV": 1.017, "work_function_of_slab_underside_eV": 4.982, "vacuum_level_change_on_adding_sheet_eV": -0.85, "rigid_work_of_separation_J_per_m2": 1.661, "spacing_between_outer_planes_A": 2.224}, "cells": [{"contact_thickness": "5 planes", "contact_strains": [0.0201, -0.0193], "area_A2": 93.68, "weight": 0.5, "values": {"electron_barrier_eV": 0.531, "hole_barrier_eV": 1.014, "work_function_of_slab_underside_eV": 4.986, "vacuum_level_change_on_adding_sheet_eV": -0.85, "rigid_work_of_separation_J_per_m2": 1.654, "spacing_between_outer_planes_A": 2.227}, "largest_force_eV_per_A": 0.034, "structure_from_learned_potential": {"cell_A": [[4.163, 0.0, 0.0], [0.0, 22.501, 0.0], [0.0, 0.0, 27.04]], "symbols": ["Sn", "Sn", "Se", "Se", "Sn", "Sn", "Se", "Se", "Sn", "Sn", "Se", "Se", "Sn", "Sn", "Se", "Se", "Sn", "Sn", "Se", "Se", "Ni", "Ni", "Ni", "Ni", "Ni", "Ni", "Ni", "Ni", "Ni", "Ni", "Ni", "Ni", "Ni", "Ni", "Ni", "Ni", "Ni", "Ni", "Ni", "Ni", "Ni", "Ni", "Ni", "Ni", "Ni", "Ni", "Ni", "Ni", "Ni", "Ni", "Ni", "Ni", "Ni", "Ni", "Ni", "Ni", "Ni", "Ni", "Ni", "Ni", "Ni", "Ni", "Ni", "Ni", "Ni", "Ni", "Ni", "Ni", "Ni", "Ni", "Ni", "Ni", "Ni", "Ni", "Ni", "Ni", "Ni", "Ni", "Ni", "Ni", "Ni", "Ni", "Ni", "Ni", "Ni", "Ni", "Ni", "Ni", "Ni", "Ni", "Ni", "Ni", "Ni", "Ni", "Ni", "Ni", "Ni", "Ni", "Ni", "Ni", "Ni", "Ni", "Ni", "Ni", "Ni", "Ni", "Ni", "Ni", "Ni", "Ni"], "positions_A": [[1.094, 0.923, 17.072], [3.213, 2.823, 20.02], [1.14, 0.941, 19.883], [3.241, 3.151, 17.186], [1.147, 5.249, 17.098], [3.285, 7.268, 20.006], [1.204, 5.39, 19.914], [3.216, 7.497, 17.177], [1.107, 9.602, 17.109], [3.259, 11.693, 20.04], [1.188, 9.86, 19.996], [3.212, 11.829, 17.184], [1.072, 13.924, 17.074], [3.242, 16.25, 19.788], [1.159, 14.404, 19.857], [3.332, 16.328, 16.933], [1.057, 18.701, 17.029], [3.206, 20.849, 19.806], [1.122, 18.962, 19.786], [3.321, 21.166, 16.969], [2.13, 1.257, 14.861], [0.023, -0.006, 14.948], [2.144, 3.752, 15.007], [0.033, 2.497, 15.029], [2.144, 6.258, 14.956], [0.054, 5.0, 14.866], [2.146, 8.746, 14.93], [0.044, 7.501, 14.988], [2.14, 11.237, 15.018], [0.055, 10.002, 14.872], [2.131, 13.741, 14.856], [0.028, 12.486, 15.009], [2.096, 16.245, 14.943], [0.027, 14.999, 14.985], [2.143, 18.754, 14.852], [0.026, 17.497, 14.984], [2.099, 21.254, 14.952], [0.029, 20.002, 15.024], [2.775, 0.0, 12.951], [0.694, 21.251, 12.951], [2.775, 2.5, 12.951], [0.694, 1.25, 12.951], [2.775, 5.0, 12.951], [0.694, 3.75, 12.951], [2.775, 7.5, 12.951], [0.694, 6.25, 12.951], [2.775, 10.001, 12.951], [0.694, 8.75, 12.951], [2.775, 12.501, 12.951], [0.694, 11.251, 12.951], [2.775, 15.001, 12.951], [0.694, 13.751, 12.951], [2.775, 17.501, 12.951], [0.694, 16.251, 12.951], [2.775, 20.001, 12.951], [0.694, 18.751, 12.951], [3.469, 21.251, 10.954], [1.388, 20.001, 10.954], [3.469, 1.25, 10.954], [1.388, 0.0, 10.954], [3.469, 3.75, 10.954], [1.388, 2.5, 10.954], [3.469, 6.25, 10.954], [1.388, 5.0, 10.954], [3.469, 8.75, 10.954], [1.388, 7.5, 10.954], [3.469, 11.251, 10.954], [1.388, 10.001, 10.954], [3.469, 13.751, 10.954], [1.388, 12.501, 10.954], [3.469, 16.251, 10.954], [1.388, 15.001, 10.954], [3.469, 18.751, 10.954], [1.388, 17.501, 10.954], [0.0, 20.001, 8.97], [2.082, 18.751, 8.97], [0.0, 0.0, 8.97], [2.082, 21.251, 8.97], [0.0, 2.5, 8.97], [2.082, 1.25, 8.97], [0.0, 5.0, 8.97], [2.082, 3.75, 8.97], [0.0, 7.5, 8.97], [2.082, 6.25, 8.97], [0.0, 10.001, 8.97], [2.082, 8.75, 8.97], [0.0, 12.501, 8.97], [2.082, 11.251, 8.97], [0.0, 15.001, 8.97], [2.082, 13.751, 8.97], [0.0, 17.501, 8.97], [2.082, 16.251, 8.97], [0.694, 18.751, 7.0], [2.775, 17.501, 7.0], [0.694, 21.251, 7.0], [2.775, 20.001, 7.0], [0.694, 1.25, 7.0], [2.775, 0.0, 7.0], [0.694, 3.75, 7.0], [2.775, 2.5, 7.0], [0.694, 6.25, 7.0], [2.775, 5.0, 7.0], [0.694, 8.75, 7.0], [2.775, 7.5, 7.0], [0.694, 11.251, 7.0], [2.775, 10.001, 7.0], [0.694, 13.751, 7.0], [2.775, 12.501, 7.0], [0.694, 16.251, 7.0], [2.775, 15.001, 7.0]]}, "structure_after_dft": {"cell_A": [[4.163, 0.0, 0.0], [0.0, 22.501, 0.0], [0.0, 0.0, 27.04]], "symbols": ["Sn", "Sn", "Se", "Se", "Sn", "Sn", "Se", "Se", "Sn", "Sn", "Se", "Se", "Sn", "Sn", "Se", "Se", "Sn", "Sn", "Se", "Se", "Ni", "Ni", "Ni", "Ni", "Ni", "Ni", "Ni", "Ni", "Ni", "Ni", "Ni", "Ni", "Ni", "Ni", "Ni", "Ni", "Ni", "Ni", "Ni", "Ni", "Ni", "Ni", "Ni", "Ni", "Ni", "Ni", "Ni", "Ni", "Ni", "Ni", "Ni", "Ni", "Ni", "Ni", "Ni", "Ni", "Ni", "Ni", "Ni", "Ni", "Ni", "Ni", "Ni", "Ni", "Ni", "Ni", "Ni", "Ni", "Ni", "Ni", "Ni", "Ni", "Ni", "Ni", "Ni", "Ni", "Ni", "Ni", "Ni", "Ni", "Ni", "Ni", "Ni", "Ni", "Ni", "Ni", "Ni", "Ni", "Ni", "Ni", "Ni", "Ni", "Ni", "Ni", "Ni", "Ni", "Ni", "Ni", "Ni", "Ni", "Ni", "Ni", "Ni", "Ni", "Ni", "Ni", "Ni", "Ni", "Ni", "Ni"], "positions_A": [[1.182, 0.912, 17.162], [3.206, 2.786, 20.188], [1.138, 0.948, 20.029], [3.293, 3.173, 17.313], [1.119, 5.292, 17.19], [3.326, 7.171, 20.29], [1.248, 5.352, 20.085], [3.296, 7.51, 17.475], [1.111, 9.516, 17.182], [3.322, 11.638, 20.187], [1.244, 9.848, 20.088], [3.254, 11.865, 17.305], [1.126, 13.885, 17.164], [3.273, 16.235, 20.007], [1.181, 14.444, 19.995], [3.338, 16.391, 17.081], [1.187, 18.556, 17.113], [3.195, 20.865, 19.936], [1.094, 19.03, 19.861], [3.371, 21.212, 17.035], [2.113, 1.266, 14.849], [0.028, 0.01, 14.94], [2.139, 3.755, 14.976], [0.02, 2.508, 15.012], [2.125, 6.251, 14.923], [0.052, 5.008, 14.864], [2.125, 8.744, 14.9], [0.012, 7.496, 14.996], [2.131, 11.236, 14.982], [0.048, 9.991, 14.876], [2.108, 13.74, 14.849], [0.01, 12.484, 14.983], [2.117, 16.237, 14.932], [0.026, 14.994, 14.986], [2.124, 18.757, 14.834], [0.021, 17.491, 14.959], [2.118, 21.254, 14.934], [0.035, 19.989, 15.049], [2.775, 0.0, 12.936], [0.694, 21.251, 12.936], [2.775, 2.5, 12.936], [0.694, 1.25, 12.936], [2.775, 5.0, 12.936], [0.694, 3.75, 12.936], [2.775, 7.5, 12.936], [0.694, 6.25, 12.936], [2.775, 10.001, 12.936], [0.694, 8.75, 12.936], [2.775, 12.501, 12.936], [0.694, 11.251, 12.936], [2.775, 15.001, 12.936], [0.694, 13.751, 12.936], [2.775, 17.501, 12.936], [0.694, 16.251, 12.936], [2.775, 20.001, 12.936], [0.694, 18.751, 12.936], [3.469, 21.251, 10.935], [1.388, 20.001, 10.935], [3.469, 1.25, 10.935], [1.388, 0.0, 10.935], [3.469, 3.75, 10.935], [1.388, 2.5, 10.935], [3.469, 6.25, 10.935], [1.388, 5.0, 10.935], [3.469, 8.75, 10.935], [1.388, 7.5, 10.935], [3.469, 11.251, 10.935], [1.388, 10.001, 10.935], [3.469, 13.751, 10.935], [1.388, 12.501, 10.935], [3.469, 16.251, 10.935], [1.388, 15.001, 10.935], [3.469, 18.751, 10.935], [1.388, 17.501, 10.935], [0.0, 20.001, 8.936], [2.082, 18.751, 8.936], [0.0, 0.0, 8.936], [2.082, 21.251, 8.936], [0.0, 2.5, 8.936], [2.082, 1.25, 8.936], [0.0, 5.0, 8.936], [2.082, 3.75, 8.936], [0.0, 7.5, 8.936], [2.082, 6.25, 8.936], [0.0, 10.001, 8.936], [2.082, 8.75, 8.936], [0.0, 12.501, 8.936], [2.082, 11.251, 8.936], [0.0, 15.001, 8.936], [2.082, 13.751, 8.936], [0.0, 17.501, 8.936], [2.082, 16.251, 8.936], [0.694, 18.751, 6.954], [2.775, 17.501, 6.954], [0.694, 21.251, 6.954], [2.775, 20.001, 6.954], [0.694, 1.25, 6.954], [2.775, 0.0, 6.954], [0.694, 3.75, 6.954], [2.775, 2.5, 6.954], [0.694, 6.25, 6.954], [2.775, 5.0, 6.954], [0.694, 8.75, 6.954], [2.775, 7.5, 6.954], [0.694, 11.251, 6.954], [2.775, 10.001, 6.954], [0.694, 13.751, 6.954], [2.775, 12.501, 6.954], [0.694, 16.251, 6.954], [2.775, 15.001, 6.954]]}}, {"contact_thickness": "6 planes", "contact_strains": [0.0201, -0.0193], "area_A2": 93.68, "weight": 0.5, "values": {"electron_barrier_eV": 0.526, "hole_barrier_eV": 1.02, "work_function_of_slab_underside_eV": 4.979, "vacuum_level_change_on_adding_sheet_eV": -0.849, "rigid_work_of_separation_J_per_m2": 1.668, "spacing_between_outer_planes_A": 2.221}, "largest_force_eV_per_A": 0.038, "structure_from_learned_potential": {"cell_A": [[4.163, 0.0, 0.0], [0.0, 22.501, 0.0], [0.0, 0.0, 29.031]], "symbols": ["Sn", "Sn", "Se", "Se", "Sn", "Sn", "Se", "Se", "Sn", "Sn", "Se", "Se", "Sn", "Sn", "Se", "Se", "Sn", "Sn", "Se", "Se", "Ni", "Ni", "Ni", "Ni", "Ni", "Ni", "Ni", "Ni", "Ni", "Ni", "Ni", "Ni", "Ni", "Ni", "Ni", "Ni", "Ni", "Ni", "Ni", "Ni", "Ni", "Ni", "Ni", "Ni", "Ni", "Ni", "Ni", "Ni", "Ni", "Ni", "Ni", "Ni", "Ni", "Ni", "Ni", "Ni", "Ni", "Ni", "Ni", "Ni", "Ni", "Ni", "Ni", "Ni", "Ni", "Ni", "Ni", "Ni", "Ni", "Ni", "Ni", "Ni", "Ni", "Ni", "Ni", "Ni", "Ni", "Ni", "Ni", "Ni", "Ni", "Ni", "Ni", "Ni", "Ni", "Ni", "Ni", "Ni", "Ni", "Ni", "Ni", "Ni", "Ni", "Ni", "Ni", "Ni", "Ni", "Ni", "Ni", "Ni", "Ni", "Ni", "Ni", "Ni", "Ni", "Ni", "Ni", "Ni", "Ni", "Ni", "Ni", "Ni", "Ni", "Ni", "Ni", "Ni", "Ni", "Ni", "Ni", "Ni", "Ni", "Ni", "Ni", "Ni", "Ni", "Ni", "Ni", "Ni"], "positions_A": [[1.096, 0.924, 19.065], [3.216, 2.821, 22.015], [1.142, 0.937, 21.876], [3.243, 3.153, 19.181], [1.149, 5.25, 19.092], [3.288, 7.265, 22.004], [1.206, 5.386, 21.911], [3.22, 7.494, 19.176], [1.111, 9.598, 19.103], [3.262, 11.69, 22.031], [1.191, 9.857, 21.99], [3.214, 11.825, 19.175], [1.072, 13.921, 19.068], [3.243, 16.247, 21.782], [1.16, 14.401, 21.853], [3.334, 16.326, 18.927], [1.056, 18.699, 19.023], [3.209, 20.848, 21.798], [1.124, 18.959, 21.778], [3.324, 21.164, 18.963], [2.13, 1.257, 16.854], [0.024, -0.006, 16.942], [2.144, 3.752, 17.0], [0.032, 2.498, 17.023], [2.142, 6.258, 16.949], [0.053, 5.0, 16.86], [2.145, 8.746, 16.922], [0.042, 7.501, 16.983], [2.14, 11.237, 17.01], [0.054, 10.001, 16.866], [2.132, 13.741, 16.85], [0.029, 12.486, 17.003], [2.096, 16.244, 16.937], [0.028, 14.998, 16.979], [2.144, 18.753, 16.847], [0.027, 17.496, 16.978], [2.1, 21.254, 16.946], [0.03, 20.001, 17.017], [2.775, 0.0, 14.946], [0.694, 21.251, 14.946], [2.775, 2.5, 14.946], [0.694, 1.25, 14.946], [2.775, 5.0, 14.946], [0.694, 3.75, 14.946], [2.775, 7.5, 14.946], [0.694, 6.25, 14.946], [2.775, 10.001, 14.946], [0.694, 8.75, 14.946], [2.775, 12.501, 14.946], [0.694, 11.251, 14.946], [2.775, 15.001, 14.946], [0.694, 13.751, 14.946], [2.775, 17.501, 14.946], [0.694, 16.251, 14.946], [2.775, 20.001, 14.946], [0.694, 18.751, 14.946], [3.469, 21.251, 12.95], [1.388, 20.001, 12.95], [3.469, 1.25, 12.95], [1.388, 0.0, 12.95], [3.469, 3.75, 12.95], [1.388, 2.5, 12.95], [3.469, 6.25, 12.95], [1.388, 5.0, 12.95], [3.469, 8.75, 12.95], [1.388, 7.5, 12.95], [3.469, 11.251, 12.95], [1.388, 10.001, 12.95], [3.469, 13.751, 12.95], [1.388, 12.501, 12.95], [3.469, 16.251, 12.95], [1.388, 15.001, 12.95], [3.469, 18.751, 12.95], [1.388, 17.501, 12.95], [0.0, 20.001, 10.954], [2.082, 18.751, 10.954], [0.0, 0.0, 10.954], [2.082, 21.251, 10.954], [0.0, 2.5, 10.954], [2.082, 1.25, 10.954], [0.0, 5.0, 10.954], [2.082, 3.75, 10.954], [0.0, 7.5, 10.954], [2.082, 6.25, 10.954], [0.0, 10.001, 10.954], [2.082, 8.75, 10.954], [0.0, 12.501, 10.954], [2.082, 11.251, 10.954], [0.0, 15.001, 10.954], [2.082, 13.751, 10.954], [0.0, 17.501, 10.954], [2.082, 16.251, 10.954], [0.694, 18.751, 8.97], [2.775, 17.501, 8.97], [0.694, 21.251, 8.97], [2.775, 20.001, 8.97], [0.694, 1.25, 8.97], [2.775, 0.0, 8.97], [0.694, 3.75, 8.97], [2.775, 2.5, 8.97], [0.694, 6.25, 8.97], [2.775, 5.0, 8.97], [0.694, 8.75, 8.97], [2.775, 7.5, 8.97], [0.694, 11.251, 8.97], [2.775, 10.001, 8.97], [0.694, 13.751, 8.97], [2.775, 12.501, 8.97], [0.694, 16.251, 8.97], [2.775, 15.001, 8.97], [1.388, 17.501, 7.0], [3.469, 16.251, 7.0], [1.388, 20.001, 7.0], [3.469, 18.751, 7.0], [1.388, 0.0, 7.0], [3.469, 21.251, 7.0], [1.388, 2.5, 7.0], [3.469, 1.25, 7.0], [1.388, 5.0, 7.0], [3.469, 3.75, 7.0], [1.388, 7.5, 7.0], [3.469, 6.25, 7.0], [1.388, 10.001, 7.0], [3.469, 8.75, 7.0], [1.388, 12.501, 7.0], [3.469, 11.251, 7.0], [1.388, 15.001, 7.0], [3.469, 13.751, 7.0]]}, "structure_after_dft": {"cell_A": [[4.163, 0.0, 0.0], [0.0, 22.501, 0.0], [0.0, 0.0, 29.031]], "symbols": ["Sn", "Sn", "Se", "Se", "Sn", "Sn", "Se", "Se", "Sn", "Sn", "Se", "Se", "Sn", "Sn", "Se", "Se", "Sn", "Sn", "Se", "Se", "Ni", "Ni", "Ni", "Ni", "Ni", "Ni", "Ni", "Ni", "Ni", "Ni", "Ni", "Ni", "Ni", "Ni", "Ni", "Ni", "Ni", "Ni", "Ni", "Ni", "Ni", "Ni", "Ni", "Ni", "Ni", "Ni", "Ni", "Ni", "Ni", "Ni", "Ni", "Ni", "Ni", "Ni", "Ni", "Ni", "Ni", "Ni", "Ni", "Ni", "Ni", "Ni", "Ni", "Ni", "Ni", "Ni", "Ni", "Ni", "Ni", "Ni", "Ni", "Ni", "Ni", "Ni", "Ni", "Ni", "Ni", "Ni", "Ni", "Ni", "Ni", "Ni", "Ni", "Ni", "Ni", "Ni", "Ni", "Ni", "Ni", "Ni", "Ni", "Ni", "Ni", "Ni", "Ni", "Ni", "Ni", "Ni", "Ni", "Ni", "Ni", "Ni", "Ni", "Ni", "Ni", "Ni", "Ni", "Ni", "Ni", "Ni", "Ni", "Ni", "Ni", "Ni", "Ni", "Ni", "Ni", "Ni", "Ni", "Ni", "Ni", "Ni", "Ni", "Ni", "Ni", "Ni", "Ni", "Ni"], "positions_A": [[1.172, 0.892, 19.152], [3.195, 2.785, 22.165], [1.13, 0.943, 22.01], [3.291, 3.188, 19.291], [1.123, 5.308, 19.19], [3.344, 7.158, 22.303], [1.262, 5.343, 22.108], [3.316, 7.512, 19.477], [1.122, 9.509, 19.179], [3.333, 11.632, 22.175], [1.253, 9.842, 22.081], [3.253, 11.864, 19.295], [1.121, 13.883, 19.158], [3.264, 16.225, 21.99], [1.17, 14.433, 21.986], [3.332, 16.39, 19.063], [1.178, 18.572, 19.107], [3.175, 20.853, 21.938], [1.073, 19.014, 21.855], [3.353, 21.204, 19.058], [2.118, 1.267, 16.85], [0.037, 0.013, 16.927], [2.141, 3.756, 16.985], [0.025, 2.508, 17.01], [2.119, 6.25, 16.912], [0.052, 5.009, 16.863], [2.119, 8.742, 16.896], [0.003, 7.495, 17.016], [2.132, 11.234, 16.988], [0.048, 9.989, 16.876], [2.11, 13.74, 16.85], [0.014, 12.483, 16.98], [2.12, 16.237, 16.933], [0.031, 14.991, 16.985], [2.128, 18.76, 16.834], [0.027, 17.496, 16.954], [2.125, 21.255, 16.938], [0.041, 19.99, 17.053], [2.775, 0.0, 14.936], [0.694, 21.251, 14.936], [2.775, 2.5, 14.936], [0.694, 1.25, 14.936], [2.775, 5.0, 14.936], [0.694, 3.75, 14.936], [2.775, 7.5, 14.936], [0.694, 6.25, 14.936], [2.775, 10.001, 14.936], [0.694, 8.75, 14.936], [2.775, 12.501, 14.936], [0.694, 11.251, 14.936], [2.775, 15.001, 14.936], [0.694, 13.751, 14.936], [2.775, 17.501, 14.936], [0.694, 16.251, 14.936], [2.775, 20.001, 14.936], [0.694, 18.751, 14.936], [3.469, 21.251, 12.939], [1.388, 20.001, 12.939], [3.469, 1.25, 12.939], [1.388, 0.0, 12.939], [3.469, 3.75, 12.939], [1.388, 2.5, 12.939], [3.469, 6.25, 12.939], [1.388, 5.0, 12.939], [3.469, 8.75, 12.939], [1.388, 7.5, 12.939], [3.469, 11.251, 12.939], [1.388, 10.001, 12.939], [3.469, 13.751, 12.939], [1.388, 12.501, 12.939], [3.469, 16.251, 12.939], [1.388, 15.001, 12.939], [3.469, 18.751, 12.939], [1.388, 17.501, 12.939], [0.0, 20.001, 10.934], [2.082, 18.751, 10.934], [0.0, 0.0, 10.934], [2.082, 21.251, 10.934], [0.0, 2.5, 10.934], [2.082, 1.25, 10.934], [0.0, 5.0, 10.934], [2.082, 3.75, 10.934], [0.0, 7.5, 10.934], [2.082, 6.25, 10.934], [0.0, 10.001, 10.934], [2.082, 8.75, 10.934], [0.0, 12.501, 10.934], [2.082, 11.251, 10.934], [0.0, 15.001, 10.934], [2.082, 13.751, 10.934], [0.0, 17.501, 10.934], [2.082, 16.251, 10.934], [0.694, 18.751, 8.935], [2.775, 17.501, 8.935], [0.694, 21.251, 8.935], [2.775, 20.001, 8.935], [0.694, 1.25, 8.935], [2.775, 0.0, 8.935], [0.694, 3.75, 8.935], [2.775, 2.5, 8.935], [0.694, 6.25, 8.935], [2.775, 5.0, 8.935], [0.694, 8.75, 8.935], [2.775, 7.5, 8.935], [0.694, 11.251, 8.935], [2.775, 10.001, 8.935], [0.694, 13.751, 8.935], [2.775, 12.501, 8.935], [0.694, 16.251, 8.935], [2.775, 15.001, 8.935], [1.388, 17.501, 6.954], [3.469, 16.251, 6.954], [1.388, 20.001, 6.954], [3.469, 18.751, 6.954], [1.388, 0.0, 6.954], [3.469, 21.251, 6.954], [1.388, 2.5, 6.954], [3.469, 1.25, 6.954], [1.388, 5.0, 6.954], [3.469, 3.75, 6.954], [1.388, 7.5, 6.954], [3.469, 6.25, 6.954], [1.388, 10.001, 6.954], [3.469, 8.75, 6.954], [1.388, 12.501, 6.954], [3.469, 11.251, 6.954], [1.388, 15.001, 6.954], [3.469, 13.751, 6.954]]}}], "notes_on_the_results": {"notes": ["a bond in the sheet has changed by over 10%, so the barriers only say where the free sheet's edges would lie"]}, "run_times": ["starting structure from the learned potential PET-MAD, 2 runs (110 to 128 atoms): 124 to 186 s each on 16 vCPUs (AMD EPYC).", "r²SCAN+rVV10 relaxation in our DFT code, 3 runs (110 to 128 atoms): 2,295 to 6,798 s each on 60 vCPUs (AMD EPYC).", "r²SCAN+rVV10 single point in our DFT code, 2 runs (110 to 128 atoms): 5,742 to 18,059 s each on 60 vCPUs (Intel Xeon).", "r²SCAN+rVV10 single points on the whole and its two parts in our DFT code, 2 runs (110 to 128 atoms): 2,972 to 6,726 s each on 60 vCPUs (AMD EPYC, Intel Xeon)."]}